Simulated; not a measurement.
{"formula": "CuIn2S4", "space_group": "I-4", "property": "lattice thermal conductivity", "of": {"temperature_K": 300}, "method": {"name": "the phonons' Boltzmann equation with three-phonon, four-phonon and isotope scattering but none by electrons or spins, and wave-like tunnelling between branches, on forces from r²SCAN", "program": "The DFT code, phono3py 4.13 and FourPhonon 1.3, with our own scripts for the force constants", "known_error": "In our test on six metals, against the lattice's part in published calculations that have the electrons' scattering, three came within 15% and three were about 2 to 4 times too high, and four carbides and nitrides that we checked for their high values were 4 to 9 times too high."}, "notes": ["The crystal is taken as perfectly ordered, and any mixing of its elements on one kind of site, as in a solid solution, would usually lower the conductivity, and greatly if their masses differ widely.", "The conductivity is a mean over directions, for the perfect lattice as it is at 0 K, whether or not that survives to this temperature.", "The force constants were fitted to the forces in 202 randomly displaced supercells, without the long-range forces of Born charges, which need a gap.", "The forces are those of the ferromagnetic state that was calculated, at 0 K. Heat that the spins carry is left out, and so is their scattering of phonons. That scattering would lower the lattice's part, above all where the spins are disordered.", "In r²SCAN the crystal has no gap, or one of under 0.1 eV. Heat that electrons carry, which is most of a good metal's, is left out, and so is their scattering of phonons. In our test, InAs, InSb and black phosphorus, whose calculated gaps are under 0.1 eV, came within 13% of their measured conductivities. Cu, TiC and θ-TaN came within 15% of the lattice's part in published calculations that have that scattering, but W was 4 times as high. Al was about 2 to 3.5 times as high as published even without it. TiN, HfN, TaC and NbC, which were checked for their high values, were 4 to 9 times as high as published lattice parts.", "The strongest bonds set the cubic forces' share, which says little of a loosely held atom.", "The carriers' medians are weighted by the heat that each mode carries, and that of the free path needn't be the product of the other two. These medians follow whichever modes still carry the heat, so more scattering can raise them.", "Branches are counted from the lowest at each wavevector.", "The phonons' mesh has 1,690 wavevectors, and a listed mode's share of the heat is that of all its equivalent wavevectors together. The modes nearest Γ also stand for the longer waves that the mesh misses, so their shares, and those of the lowest frequencies, depend on the mesh.", "Tunnelling between branches is in the conductivity, and is left out of the shares of the heat and of the medians.", "An element's sites are numbered in the order in which the structure lists them.", "The heat capacity and the diffusivity too are the vibrations' alone.", "The supercells' electrons are smeared by 0.2 eV, which weakens any anomaly that comes from the Fermi surface.", "Wavevectors q are in the reciprocal axes of the conventional cell."], "caution": "Some of these results are doubtful; see the notes after them.", "values": {"conductivity_W_per_m_K": 3.7, "conductivity_by_axis_W_per_m_K": {"a": 3.3, "b": 3.3, "c": 4.5}, "isotopically_pure_conductivity_W_per_m_K": 3.7, "conductivity_in_100_nm_grains_W_per_m_K": 2.3, "conductivity_by_axis_within_one_100_nm_grain_W_per_m_K": {"a": 2.1, "b": 2.1, "c": 2.8}, "frequency_below_which_heat_is_carried_in_100_nm_grains_cm-1": {"50%": 42, "90%": 75}, "percent_of_heat_by_the_lowest_three_branches_in_100_nm_grains": 85, "lattice_thermal_diffusivity_mm2_per_s": 2.3, "isochoric_heat_capacity_MJ_per_m3_K": 1.63, "heat_carriers": {"median_free_path_nm": 51, "median_speed_km_per_s": 1.9, "median_lifetime_ps": 24, "percent_of_heat_capacity_that_carries_half_the_heat": 1.2}, "frequency_below_which_heat_is_carried_cm-1": {"50%": 36, "90%": 63}, "percent_of_heat_by_frequency_cm-1": {"0 to 20": 17, "20 to 30": 20, "30 to 40": 21, "40 to 50": 20, "50 to 60": 9, "60 to 70": 6, "70 to 80": 3, "over 80": 5}, "percent_of_heat_by_branch": {"1": 28, "2": 32, "3": 31, "4": 4, "5": 2, "6": 1, "7 to 21": 3}, "modes_that_carry_the_most_heat": [{"branch": 3, "at": "q = (1/13, 0, 1/5)", "equivalent_wavevectors": 8, "frequency_cm-1": 28, "speed_km_per_s": 3.6, "lifetime_ps": 50, "percent_of_heat": 3.6}, {"branch": 3, "at": "q = (1/13, 1/13, 1/5)", "equivalent_wavevectors": 8, "frequency_cm-1": 34, "speed_km_per_s": 3.6, "lifetime_ps": 44, "percent_of_heat": 2.7}, {"branch": 3, "at": "q = (1/13, 0, 0)", "equivalent_wavevectors": 4, "frequency_cm-1": 15, "speed_km_per_s": 3.1, "lifetime_ps": 89, "percent_of_heat": 2.4}, {"branch": 2, "at": "q = (1/13, 0, 0)", "equivalent_wavevectors": 4, "frequency_cm-1": 11, "speed_km_per_s": 2.2, "lifetime_ps": 170, "percent_of_heat": 2.2}, {"branch": 3, "at": "q = (0, 0, 1/5)", "equivalent_wavevectors": 2, "frequency_cm-1": 21, "speed_km_per_s": 3.4, "lifetime_ps": 83, "percent_of_heat": 1.8}, {"branch": 2, "at": "q = (1/13, 0, 1/5)", "equivalent_wavevectors": 8, "frequency_cm-1": 17, "speed_km_per_s": 2.2, "lifetime_ps": 66, "percent_of_heat": 1.8}, {"branch": 1, "at": "q = (1/13, 0, 0)", "equivalent_wavevectors": 4, "frequency_cm-1": 10, "speed_km_per_s": 2.2, "lifetime_ps": 120, "percent_of_heat": 1.7}, {"branch": 3, "at": "q = (2/13, 0, 1/5)", "equivalent_wavevectors": 8, "frequency_cm-1": 39, "speed_km_per_s": 3.2, "lifetime_ps": 34, "percent_of_heat": 1.5}], "heat_capacity_weighted_anharmonic_linewidth_percent_of_frequency": 1.9, "cubic_forces_at_classical_thermal_displacements_percent_of_harmonic": 23, "four_phonon_percent_of_heat_carrying_phonons_scattering": 13, "tunnelling_percent_of_conductivity": 2}, "structure": {"cell": {"a": 5.394, "c": 11.268}, "sites": [["Cu", "2a", 0, 0, 0], ["In", "2b", 0, 0, 0.5], ["In", "2c", 0, 0.5, 0.25], ["S", "8g", 0.216, 0.2518, 0.874]], "relaxed_in": "r²SCAN", "starting_structure": "a calculated one from the Open Quantum Materials Database"}, "ground_state": {"method": "r²SCAN", "program": "dft", "energy_above_hull_meV_per_atom": 101, "magnetic_order": "ferromagnetic", "kind_of_order_is_decided_in_this_method": false}, "notes_on_the_results": {"notes": ["Its phonons live so long that scattering by electrons, which is left out, may well dominate. So the conductivity may be several times too high, and fall too fast with temperature.", "The conductivity would be 15% higher without four-phonon scattering, and 1% lower in the relaxation-time approximation.", "Our own correction for the longest sound waves, which phono3py's mesh samples poorly, gives 9% of the conductivity.", "The grains' walls are taken to scatter every phonon. The conductivity in grains includes 0.07 W/(m K) of tunnelling, which was calculated again with the walls' scattering added to the modes' widths. The values by axis within one grain include tunnelling.", "By the fitted force constants, the lowest optical mode at Γ is 81 cm⁻¹, moving the atoms mostly perpendicular to c, with 63% of its kinetic energy on In (43% on In2 and 20% on In1), 21% on S and 17% on Cu; and the lowest mode of the waves that double the cell, at q = (1/2, 1/2, 0), is 38 cm⁻¹, with 74% of its kinetic energy on In (51% on In2 and 23% on In1) and 23% on S. Under 40 cm⁻¹ the fit can be off by tens of cm⁻¹, and can hide a weak instability. A mode can be low because its atoms are heavy, so these shares needn't show which atom is held most loosely.", "A separate calculation of its harmonic spectrum, by frozen waves, found no imaginary mode at its own wavevectors.", "The remaining notes are on the crystal's structure and ground state.", "Another structure of this formula, one from the Materials Project in space group Fd-3m, lies 35 meV per atom below the crystal.", "The magnetic order is undecided, since the lowest states are too close to rank with confidence. DFT often gives a metal weak moments that the real one lacks, so this one's may not be real."]}, "run_times": {"this_property": ["Drawing of randomly displaced supercells: 2 s on 4 vCPUs (AMD EPYC).", "r²SCAN single point, 210 runs (spin-polarised): from 15 s (21 atoms, 32 k-points) to 95 s (35 atoms, 32 k-points) on 16 vCPUs, summing to 2.0 h.", "phono3py and FourPhonon, phonon Boltzmann transport with three-phonon scattering and randomly sampled four-phonon processes, after a fit of force constants to given forces (7 atoms, 1,690 three-phonon q-points): 5.1 min on 16 vCPUs (AMD EPYC).", "Together these used 33 vCPU-hours."]}}